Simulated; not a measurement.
{"fragment": "Ta(N(CH3)2)5", "formula": "TaC10H30N5", "face": "Al₃Ta(110)", "about": "Part of a network of reactions for the thermal atomic layer deposition of Al3Ta on itself. The slab was cut from the crystal at rev-vdW-DF2's lattice (a = 3.846, c = 8.550 Å), and is 8.1 Å thick, with its lowest 57% of atoms held and Al outermost. In rev-vdW-DF2 it had the lowest surface energy of 23 endings of 9 low-index faces that aren't polar, each in its smallest cell, at chemical potentials midway between those of the film's equilibria with its two neighbouring solids. In rev-vdW-DF2's tests of this slab with Cl, CO and an adatom, a finer k-mesh than the energies' moved an energy of adsorption by up to 0.01 eV (0.7%), a wider cell (where the site was the same) by 0.01 eV (0.6%), and more held layers by 0.04 eV (2.3%), where the percentages are of those energies' mean size.", "method": "Plane-wave PAW DFT. rev-vdW-DF2 made the structures and vibrations, from starts that learned potentials proposed, and r²SCAN+rVV10, optB88-vdW and RPBE are single points on those structures. optB88-vdW is close kin to rev-vdW-DF2, so their agreement shows little, and RPBE has no dispersion, so it binds large fragments too weakly. A star marks what is adsorbed. Each fragment is alone in its cell on a clean face, where a film that grows is crowded and rough. Energies are electronic, with no zero-point energy unless they say so. The slab is Al88Ta24, with its lowest 64 atoms held, in a cell of 1.86 nm² by 30 Å, with a dipole correction. Its k-mesh is 2×2 shifted for structures and 3×3 shifted for energies, which are extrapolated from a Gaussian smearing of 0.2 eV. Each energy had a search for lower electronic states. rev-vdW-DF2's also tested for a magnet, and the other methods have spin only where it found one. Free molecules and solids were relaxed in rev-vdW-DF2 too, in cells and meshes of their own, and each method has one cutoff for them and the slab. Atoms count as bonded within 1.22 times the sum of their covalent radii plus 0.1 Å, and hollows of different stacking aren't told apart. Wavenumbers are with the slab held still, so by the reduced mass the stretch of a bond to one of its atoms is too low, by up to about half where that atom is much the lighter.", "search": "The learned potential PET-MAD relaxed 112 starts, which were made by bringing the free molecule down onto the face, so a form that lies behind a barrier isn't among them. It then tried 96 changes to the lowest. Another learned potential relaxed 144 more starts. DFT relaxed 4 of the proposed structures. Its metal stayed off the slab. ", "known_errors": ["Against 9 binding energies of H, O and small molecules on Ru, Rh and Ir, derived from measurements, the mean absolute error was 0.33 eV (29% of the mean size) in rev-vdW-DF2, 0.49 (43%) in r²SCAN+rVV10, 0.33 (29%) in optB88-vdW and 0.29 (25%) in RPBE. In rev-vdW-DF2, all of them were too strong. RPBE's error is mostly that of NH₃ and two alkanes, which it binds too weakly or not at all. In rev-vdW-DF2, 7 differences between them of over 0.2 eV (0.61 on average) were 25% off, and 100% had the right sign. So rev-vdW-DF2 missed our pass mark (0.2 eV and 25%, with differences under 50% off and 85% right in sign). Trends between faces are barely tested. No measured case had a halogen, a precursor or a large ligand, or was on Mo or a compound.", "In all 26 whole reactions that were checked against tabulated enthalpies (of metal halides, carbonyls and RuO₄), all four methods put the way from the gaseous precursor to the film too far uphill, by a mean 1.6 to 1.9 eV a molecule (47% to 57% of the mean size). Their spread doesn't show this error, and how it's shared among the steps is unknown.", "A random 75 early fragments were searched again, about three times as hard and from another seed. In rev-vdW-DF2 that found a state over 0.1 eV lower (3% of a mean formation energy) in 6 of them, by at most 0.8 eV. The larger ones among them had had about 50 to 65 starts on PET-MAD, where later ones have 112."], "adsorption_energy_eV": {"reaction": "Ta(N(CH3)2)5(g) → Ta(N(CH3)2)5*", "rev-vdW-DF2": -0.87, "r²SCAN+rVV10": -0.88, "optB88-vdW": -1.06, "RPBE": 0.44, "range": "1.50 eV, 185% of their mean size (0.19 eV without RPBE)", "signs": "differ, but only by RPBE's"}, "formation_energy_eV": {"reaction": "Ta(solid) + 10 CH4(g) + 5 NH3(g) → Ta(N(CH3)2)5* + 12.5 H2(g)", "rev-vdW-DF2": 7.64, "r²SCAN+rVV10": 8.76, "optB88-vdW": 6.97, "RPBE": 11.87, "range": "4.90 eV, 56% of their mean size (1.79 eV without RPBE)", "signs": "agree"}, "desorption": {"about": "Whole, by detailed balance with an ideal gas, assuming that every collision sticks with no barrier, on 15 sites a nm². It may react sooner. The adsorbate's atoms vibrate harmonically on a rigid slab, with imaginary modes and those under 50 cm⁻¹ raised to that, which understates the entropy of what is loosely bound.", "°C": [200, 300, 400], "rev-vdW-DF2_zero_point_change_on_adsorbing_eV": 0.01, "free_energy_of_adsorption_at_10_Pa_eV": {"rev-vdW-DF2": [0.57, 0.87, 1.16], "r²SCAN+rVV10": [0.57, 0.86, 1.15], "optB88-vdW": [0.39, 0.68, 0.97]}, "log10_rate_constant_per_s": {"rev-vdW-DF2": [9.7, 11.2, 12.2], "r²SCAN+rVV10": [9.7, 11.2, 12.2], "optB88-vdW": [7.7, 9.5, 10.8], "range": [2.0, 1.7, 1.4]}, "unbound_at_this_structure_or_too_weakly_bound_for_a_rate_in": ["RPBE"]}, "in_rev-vdW-DF2": {"bonded": "no bond to the slab", "bonds_to_the_slab_Å": "none, and the nearest contact is 2.86 Å", "own_bonds_Å": {"Ta1–N6": 2.06, "C2–N6": 1.46, "N6–C7": 1.45, "Ta1–N15": 2.06, "C11–N15": 1.45, "N15–C16": 1.46, "Ta1–N24": 1.98, "C20–N24": 1.45, "N24–C25": 1.45, "Ta1–N33": 2.05, "C29–N33": 1.46, "N33–C34": 1.45, "Ta1–N42": 2.05, "C38–N42": 1.45, "N42–C43": 1.46}, "bader_charge_e": -0.1, "bader_charges_e": {"Ta1": 2.51, "C2": 0.33, "N6": -1.12, "C7": 0.34, "C11": 0.34, "N15": -1.12, "C16": 0.33, "C20": 0.35, "N24": -1.15, "C25": 0.35, "C29": 0.33, "N33": -1.14, "C34": 0.33, "C38": 0.33, "N42": -1.14, "C43": 0.33}, "work_function_eV": {"clean": 4.01, "with_it": 3.56}, "largest_move_of_a_slab_atom_Å": 0.01, "wavenumbers_cm-1": "14 23 28 35 45 50 50 73 82 91 93 112 121 128 141 152 162 170 184 193 197 212 214 217 220 234 242 255 260 265 271 285 288 298 308 309 314 328 336 365 366 381 385 508 516 524 532 542 932 938 939 950 973 1023 1024 1036 1037 1046 1056 1057 1063 1065 1067 1108 1110 1110 1114 1115 1120 1125 1132 1134 1148 1208 1213 1217 1224 1246 1366 1366 1375 1376 1390 1392 1394 1400 1401 1410 1411 1414 1416 1419 1420 1422 1424 1427 1431 1431 1432 1433 1436 1441 1441 1448 1450 1452 1452 1460 2758 2763 2810 2812 2820 2826 2847 2847 2854 2855 2863 2864 2865 2871 2883 2884 2886 2887 2898 2905 3006 3006 3017 3018 3023 3024 3025 3027 3042 3044", "poses_and_their_eV_above_it_on_the_structures_mesh": [["no bond to the slab", 0.0], ["no bond to the slab", 0.02]], "structure_Å": "Ta1 0.00 0.00 4.66; C2 -2.58 1.54 5.21; H3 -3.56 1.19 5.59; H4 -1.94 1.77 6.07; H5 -2.76 2.49 4.66; N6 -1.97 0.53 4.36; C7 -2.84 0.23 3.24; H8 -2.39 -0.51 2.57; H9 -3.83 -0.15 3.58; H10 -3.06 1.14 2.63; C11 2.85 -0.22 3.26; H12 2.40 0.53 2.59; H13 3.07 -1.13 2.64; H14 3.84 0.16 3.60; N15 1.97 -0.52 4.37; C16 2.58 -1.55 5.21; H17 2.77 -2.48 4.65; H18 3.56 -1.20 5.60; H19 1.93 -1.79 6.07; C20 -0.84 -0.89 7.44; H21 -0.22 -1.53 8.10; H22 -1.45 -1.54 6.80; H23 -1.53 -0.31 8.09; N24 -0.01 -0.01 6.64; C25 0.82 0.86 7.46; H26 0.20 1.50 8.12; H27 1.50 0.27 8.10; H28 1.43 1.52 6.83; C29 1.82 2.51 4.23; H30 2.36 2.73 3.29; H31 2.46 1.89 4.86; H32 1.65 3.49 4.73; N33 0.54 1.86 3.97; C34 -0.24 2.72 3.10; H35 -1.23 2.30 2.88; H36 0.28 2.88 2.13; H37 -0.39 3.73 3.55; C38 0.25 -2.71 3.08; H39 1.24 -2.29 2.88; H40 -0.26 -2.86 2.10; H41 0.39 -3.72 3.52; N42 -0.53 -1.85 3.95; C43 -1.81 -2.51 4.19; H44 -1.65 -3.49 4.69; H45 -2.35 -2.72 3.24; H46 -2.47 -1.89 4.82"}, "run_times": ["a search for a fragment's poses with the learned potential PET-MAD (158 atoms): 2,022 s on 16 vCPUs (AMD EPYC).", "relaxations with a learned potential, and not DFT (158 atoms): 25 s on one shared H100.", "rev-vdW-DF2 relaxation of a slab, 5 runs (112 to 158 atoms): 74 to 1,083 s each on 16 vCPUs (AMD EPYC, Intel Xeon).", "rev-vdW-DF2 single point on a slab, with a search for lower electronic states, 2 runs (112 atoms): 42 to 542 s each on 16 vCPUs (AMD EPYC, Intel Xeon).", "r²SCAN+rVV10 single point on a slab, with a search for lower electronic states, 2 runs (112 to 158 atoms): 386 to 738 s each on 16 vCPUs (Intel Xeon).", "optB88-vdW single point on a slab, with a search for lower electronic states, 2 runs (112 to 158 atoms): 114 to 254 s each on 16 vCPUs (AMD EPYC, Intel Xeon).", "RPBE single point on a slab, with a search for lower electronic states, 2 runs (112 to 158 atoms): 93 to 533 s each on 16 vCPUs (Intel Xeon).", "a run of the DFT code that needed more memory (158 atoms): 886 s on 16 vCPUs (Intel Xeon).", "rev-vdW-DF2 single point on a slab, with a search for lower electronic states (158 atoms): 225 s on 32 vCPUs (AMD EPYC).", "rev-vdW-DF2 force constants of an adsorbate by finite differences in the DFT code, 8 runs (158 atoms): 869 to 4,586 s each on 16 vCPUs (AMD EPYC, Intel Xeon)."]}